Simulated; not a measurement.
{"material": "amorphous Al₅₃Si₂₈Li₁₁Sr₈ oxide", "nominal_atomic_percent": {"Al": 21.29, "Li": 4.42, "O": 59.84, "Si": 11.24, "Sr": 3.21}, "how_its_cells_were_made": "The learned potential PET-MAD-S 1.6 cooled 6 melts of about 101 atoms (starting temperature 3500 to 4200 K) at 96 to 120 K/ps, with its pressure corrected to DFT's, to 45% of their starting temperature, and then to 300 K in a few ps. VASP, in r²SCAN+rVV10 without spin, then relaxed each glass's atoms and volume at 0 K. Springs kept the hot anions from pairing. So fast a quench leaves more disorder than a real glass has, and the composition may really crystallise or unmix.", "cell": "Number 6 of 6. One cell's values scatter about the glass's.", "atoms_in_the_cell": {"Al": 21, "Li": 5, "O": 59, "Si": 11, "Sr": 3}, "structure": {"method": "A learned potential's quench, last relaxed in r²SCAN+rVV10 by our DFT code.", "cubic_cell_side_angstrom": 10.492, "positions_angstrom": {"Al": [[1.53, 6.04, 6.09], [9.96, 5.11, 3.56], [8.03, 5.02, 9.71], [7.16, 10.17, 8.94], [2.29, 9.42, 7.48], [10.14, 6.29, 0.53], [5.52, 3.05, 9.25], [4.01, 5.13, 7.53], [1.79, 7.01, 8.72], [4.9, 0.5, 7.64], [6.86, 2.01, 3.03], [0.39, 4.21, 8.8], [8.17, 2.18, 8.39], [0.65, 8.63, 5.37], [1.71, 1.44, 8.44], [3.9, 6.0, 0.12], [8.88, 9.84, 3.62], [4.58, 7.99, 8.52], [10.2, 0.03, 9.52], [4.4, 0.58, 4.45], [9.84, 2.53, 6.39]], "Li": [[7.86, 6.92, 2.69], [7.13, 0.84, 5.67], [5.66, 2.98, 6.16], [9.67, 6.81, 7.61], [6.63, 7.18, 0.39]], "O": [[6.12, 7.53, 2.26], [3.94, 9.43, 4.0], [8.2, 5.41, 3.83], [4.54, 6.91, 4.37], [8.31, 1.71, 6.7], [1.21, 2.09, 6.74], [7.2, 9.41, 0.06], [8.63, 0.79, 9.35], [6.61, 2.91, 1.59], [5.24, 4.62, 10.48], [9.82, 3.01, 8.14], [5.27, 6.47, 7.61], [9.24, 3.91, 5.49], [10.38, 6.19, 2.23], [1.36, 7.75, 7.04], [10.49, 9.31, 3.9], [9.99, 9.48, 0.38], [9.62, 7.97, 6.04], [1.85, 3.2, 9.22], [8.54, 1.18, 3.19], [2.6, 10.21, 1.39], [5.23, 0.94, 5.97], [0.74, 5.56, 7.74], [0.79, 5.35, 4.67], [1.01, 1.09, 10.18], [2.31, 2.42, 1.44], [7.86, 6.07, 8.28], [8.12, 9.31, 7.74], [5.33, 5.02, 2.63], [6.89, 3.05, 4.44], [0.76, 10.32, 8.15], [6.22, 1.35, 8.59], [7.9, 9.75, 5.06], [4.95, 7.38, 10.15], [3.16, 5.85, 8.91], [3.06, 5.24, 6.11], [4.12, 2.36, 10.12], [3.82, 8.6, 6.51], [10.12, 3.47, 2.85], [9.78, 4.87, 10.03], [2.88, 1.61, 4.54], [8.34, 8.86, 2.33], [7.44, 5.32, 0.87], [7.3, 3.5, 9.21], [1.63, 10.12, 5.81], [2.88, 8.47, 8.87], [5.52, 9.5, 8.39], [3.59, 6.79, 1.88], [2.8, 4.69, 0.73], [6.79, 4.9, 6.13], [0.38, 0.96, 2.21], [1.01, 7.03, 10.26], [4.84, 3.64, 7.75], [8.69, 7.29, 0.24], [7.1, 7.49, 6.12], [0.12, 1.64, 4.71], [2.07, 7.66, 4.68], [5.57, 0.88, 3.18], [3.17, 0.57, 7.91]], "Si": [[1.59, 1.19, 5.41], [2.85, 3.22, 0.09], [8.56, 8.82, 0.74], [1.64, 0.95, 1.2], [3.63, 8.16, 4.96], [8.19, 8.69, 6.26], [7.77, 4.32, 4.95], [10.03, 1.93, 3.17], [6.18, 4.43, 1.33], [4.94, 6.64, 2.81], [6.78, 6.24, 7.06]], "Sr": [[1.43, 8.23, 2.14], [2.65, 4.37, 3.33], [4.96, 9.56, 1.38]]}}, "density": {"method": "The volume that VASP's r²SCAN+rVV10 gave after the learned potential's quench.", "known_error": "It was 4% from the measured density (root mean square) in 45 oxide glasses and dense films.", "g_per_cm3": 3.04}, "thermal_conductivity": {"method": "Calculated by the harmonic theory of Allen and Feldman, in r²SCAN+rVV10 without spin, by our plane-wave PAW DFT code. That relaxed the cell's atoms again at its volume, to 0.003 eV/Å, and found its force constants by perturbation theory, at 500 eV and Γ. They were interpolated to 4×4×4 wavevectors, with the long-ranged forces of the Born charges. A mode's diffusivity sums its couplings to the others by the heat flux, and we gave that sum's delta function a Gaussian's standard deviation of 1.5 meV, which is four spacings of the lower half of the modes. The modes have Bose–Einstein statistics, and the structure is frozen at every temperature. Anharmonicity, the long free paths of sound waves, any electrons' heat and a film's interfaces are left out.", "known_error": "It usually reads low, and it failed its check on films. For about 55 bulk oxide glasses at room temperature, it gave a median 0.8 of the measured value, and 0.65 to 1.1 for eight in ten. About a quarter of those were measured as diffusivities, which we multiplied by our own heat capacities. For 19 oxide and nitride films the median was 0.8 too, but that range was 0.5 to 1.6, and it predicted the changes between one laboratory's films no better than assuming none. In–Zn and In–Ga–Zn oxides read 0.45 to 0.75, and no oxide of Hf or Zr could be checked. Other temperatures are nearly unchecked, and the cold values can be much lower still, as Si₃N₄'s was at 100 K.", "at_300_k_w_per_m_k": 1.17, "along_x_y_and_z_at_300_k_w_per_m_k": [1.26, 1.17, 1.08], "by_temperature_w_per_m_k": {"100 K": 0.509, "150 K": 0.757, "200 K": 0.94, "250 K": 1.07, "300 K": 1.17, "400 K": 1.3, "500 K": 1.37, "600 K": 1.42}}, "dielectric_response": {"method": "Perturbation theory in r²SCAN+rVV10 by our DFT code, on a shifted 2×2×2 mesh, with the ions' part from the harmonic modes at Γ. One soft mode can dominate that part in a cell.", "known_error": "These weren't themselves checked against measurements. In 356 oxide cells both constants were a median 2% above those of a method in VASP, whose static constant erred by about 25% against measured oxides. That one was 1.6 to 1.8 times too high for five of nine films with much La or Zr, and only 0.4 to 0.6 of the four highest measured constants, those of Nb₂O₅, SrTa₂O₆, LaLuO₃ and a bismuth borate.", "electronic_dielectric_constant": 2.66, "static_dielectric_constant": 8.54, "mean_born_charges_e": {"Al": 2.73, "Li": 1.07, "O": -1.77, "Si": 3.1, "Sr": 2.5}}, "run_times": ["r²SCAN+rVV10 relaxation, perturbation theory with a field and Allen–Feldman sums in our DFT code (99 atoms): 398 s on 16 vCPUs (Intel Xeon)."]}